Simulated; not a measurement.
{"formula": "Ba(BF4)2", "space_group": "C2/m", "property": "infrared spectrum", "method": {"name": "r²SCAN, from the harmonic vibrations at Γ and the Born charges", "program": "dft", "known_error": "In our tests of r²SCAN on 200 measured infrared and Raman lines of 41 crystals, half of the frequencies were within 1.6% and nine in ten within 7%, soft ones worst, but no intensity was compared with a measurement."}, "notes": ["By symmetry, the optical modes are 9Ag + 6Bg, seen in Raman spectra alone; and 6Au + 9Bu, seen in infrared spectra alone.", "The lines are at their harmonic, transverse frequencies. Stability away from Γ wasn't calculated. Intensities are areas, averaged over directions and for a mole of the formula as it's written. A relative one has the largest as 100, and is null where symmetry forbids the line. Brackets give the direction of the field that is absorbed. Only the main shares of the kinetic energy are given. A line with no motion named may still stretch bonds.", "The remaining notes are on the crystal's structure and ground state.", "The gap of a halide in r²SCAN is typically 25 to 35% too narrow, by our tests."], "caution": "Some of these results are doubtful; see the notes after them.", "values": {"infrared_active_lines": 15, "strongest_line_cm-1": 1083, "its_intensity_km_per_mol": 1652, "total_intensity_km_per_mol": 4768, "highest_polar_longitudinal_frequency_cm-1": 1215, "lines": [{"frequency_cm-1": 54, "symmetry": "Bg", "relative_intensity": null, "raman_active": true, "kinetic_energy": "F 96%", "motion": "turns BF₄ groups"}, {"frequency_cm-1": 71, "symmetry": "Au (∥ b)", "relative_intensity": 2, "raman_active": false, "kinetic_energy": "F 73%, Ba 25%"}, {"frequency_cm-1": 77, "symmetry": "Bu (⊥ b)", "relative_intensity": 4, "raman_active": false, "kinetic_energy": "F 57%, Ba 40%"}, {"frequency_cm-1": 82, "symmetry": "Bg", "relative_intensity": null, "raman_active": true, "kinetic_energy": "F 99%", "motion": "turns BF₄ groups"}, {"frequency_cm-1": 93, "symmetry": "Ag", "relative_intensity": null, "raman_active": true, "kinetic_energy": "F 96%", "motion": "turns BF₄ groups"}, {"frequency_cm-1": 107, "symmetry": "Bu (⊥ b)", "relative_intensity": 2, "raman_active": false, "kinetic_energy": "F 78%, Ba 21%", "motion": "turns BF₄ groups"}, {"frequency_cm-1": 120, "symmetry": "Au (∥ b)", "relative_intensity": 4, "raman_active": false, "kinetic_energy": "F 73%, Ba 25%"}, {"frequency_cm-1": 126, "symmetry": "Ag", "relative_intensity": null, "raman_active": true, "kinetic_energy": "F 92%", "motion": "shifts BF₄ groups"}, {"frequency_cm-1": 143, "symmetry": "Bu (⊥ b)", "relative_intensity": 8, "raman_active": false, "kinetic_energy": "Ba 50%, F 46%"}, {"frequency_cm-1": 144, "symmetry": "Bg", "relative_intensity": null, "raman_active": true, "kinetic_energy": "F 93%", "motion": "shifts BF₄ groups"}, {"frequency_cm-1": 147, "symmetry": "Au (∥ b)", "relative_intensity": 0, "raman_active": false, "kinetic_energy": "F 94%", "motion": "turns BF₄ groups"}, {"frequency_cm-1": 167, "symmetry": "Ag", "relative_intensity": null, "raman_active": true, "kinetic_energy": "F 89%", "motion": "shifts BF₄ groups"}, {"frequency_cm-1": 345, "symmetry": "Ag", "relative_intensity": null, "raman_active": true, "kinetic_energy": "F 100%", "motion": "bends BF₄ groups"}, {"frequency_cm-1": 353, "symmetry": "Bg", "relative_intensity": null, "raman_active": true, "kinetic_energy": "F 100%", "motion": "bends BF₄ groups"}, {"frequency_cm-1": 360, "symmetry": "Bu (⊥ b)", "relative_intensity": 0, "raman_active": false, "kinetic_energy": "F 100%", "motion": "bends BF₄ groups"}, {"frequency_cm-1": 368, "symmetry": "Au (∥ b)", "relative_intensity": 0, "raman_active": false, "kinetic_energy": "F 100%", "motion": "bends BF₄ groups"}, {"frequency_cm-1": 511, "symmetry": "Bu (⊥ b)", "relative_intensity": 0, "raman_active": false, "kinetic_energy": "F 92%", "motion": "bends BF₄ groups"}, {"frequency_cm-1": 516, "symmetry": "Bu (⊥ b)", "relative_intensity": 0, "raman_active": false, "kinetic_energy": "F 90%", "motion": "bends BF₄ groups"}, {"frequency_cm-1": 521, "symmetry": "Ag", "relative_intensity": null, "raman_active": true, "kinetic_energy": "F 92%", "motion": "bends BF₄ groups"}, {"frequency_cm-1": 524, "symmetry": "Au (∥ b)", "relative_intensity": 0, "raman_active": false, "kinetic_energy": "F 92%", "motion": "bends BF₄ groups"}, {"frequency_cm-1": 533, "symmetry": "Ag", "relative_intensity": null, "raman_active": true, "kinetic_energy": "F 93%", "motion": "bends BF₄ groups"}, {"frequency_cm-1": 534, "symmetry": "Bg", "relative_intensity": null, "raman_active": true, "kinetic_energy": "F 93%", "motion": "bends BF₄ groups"}, {"frequency_cm-1": 779, "symmetry": "Bu (⊥ b)", "relative_intensity": 0, "raman_active": false, "kinetic_energy": "F 99%", "motion": "stretches B–F symmetrically"}, {"frequency_cm-1": 785, "symmetry": "Ag", "relative_intensity": null, "raman_active": true, "kinetic_energy": "F 99%", "motion": "stretches B–F symmetrically"}, {"frequency_cm-1": 988, "symmetry": "Bu (⊥ b)", "relative_intensity": 80, "raman_active": false, "kinetic_energy": "B 80%, F 20%", "motion": "stretches B–F antisymmetrically"}, {"frequency_cm-1": 995, "symmetry": "Ag", "relative_intensity": null, "raman_active": true, "kinetic_energy": "B 80%, F 20%", "motion": "stretches B–F antisymmetrically"}, {"frequency_cm-1": 1041, "symmetry": "Bg", "relative_intensity": null, "raman_active": true, "kinetic_energy": "B 81%, F 19%", "motion": "stretches B–F antisymmetrically"}, {"frequency_cm-1": 1048, "symmetry": "Au (∥ b)", "relative_intensity": 85, "raman_active": false, "kinetic_energy": "B 81%, F 19%", "motion": "stretches B–F antisymmetrically"}, {"frequency_cm-1": 1083, "symmetry": "Bu (⊥ b)", "relative_intensity": 100, "raman_active": false, "kinetic_energy": "B 79%, F 21%", "motion": "stretches B–F antisymmetrically"}, {"frequency_cm-1": 1108, "symmetry": "Ag", "relative_intensity": null, "raman_active": true, "kinetic_energy": "B 81%, F 19%", "motion": "stretches B–F antisymmetrically"}]}, "structure": {"cell": {"a": 12.531, "b": 5.024, "c": 4.746, "beta": 111.95}, "sites": [["Ba", "2a", 0, 0, 0], ["B", "4i", 0.3481, 0, 0.2873], ["F", "4i", 0.2293, 0, 0.1421], ["F", "4i", 0.4004, 0, 0.0686], ["F", "8j", 0.1153, 0.2711, 0.5345]], "relaxed_in": "r²SCAN", "starting_structure": "a measured one from the Crystallography Open Database"}, "ground_state": {"method": "r²SCAN", "program": "dft", "energy_above_hull_meV_per_atom": 0, "magnetic_order": "none"}, "notes_on_the_results": {"notes": ["The second strongest line, at 1048 cm⁻¹, is 85% as strong as the strongest, so a small error could make them change places.", "The Born charges, as means over directions and each element's atoms, are 2.69 for Ba, 2.45 for B and −0.95 for F."]}, "run_times": {"this_property": ["r²SCAN DFPT Γ-point phonons, permittivity and Born charges with their ground state (11 atoms, 64 k-points, 64-point k-mesh for the density and further k-points of its own for the field's response): 14 s on 16 vCPUs (AMD EPYC)."]}}